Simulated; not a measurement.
{"formula": "C19H13N", "space_group": "C2/c", "property": "electric field gradients and quadrupole couplings", "method": {"name": "r²SCAN+rVV10", "program": "dft", "known_error": "In our tests on 74 crystals, 83 quadrupole couplings of various elements lay typically 10% from the measured ones, and within 25% four times in five, though small ones can be far off."}, "notes": ["The gradients are for atoms at rest. Vzz is the tensor's principal value of largest size. A coupling is the size of eQVzz/h, for the isotope's tabulated quadrupole moment Q (Stone, IAEA, INDC(NDS)-0833, 2021). A site's number counts its element's sites in the structure's order.", "Our tests had no ²H, and no ¹⁴N in a molecule. Where water or a CH₃, NH₃ or NH₄ group turns, a measured coupling is an average, and can be far smaller.", "The remaining notes are on the crystal's structure and ground state.", "In a crystal of molecules, the gap in r²SCAN+rVV10 was typically 35 to 45% narrower than by G₀W₀ in our tests."], "structure": {"cell": {"a": 5.991, "b": 20.713, "c": 9.946, "beta": 102.31}, "sites": [["C", "4e", 0, 0.0032, 0.25], ["C", "4e", 0, 0.7952, 0.25], ["C", "4e", 0, 0.9315, 0.25], ["C", "8f", 0.0697, 0.3273, 0.4711], ["C", "8f", 0.0715, 0.3957, 0.4704], ["C", "8f", 0.1114, 0.4296, 0.1009], ["C", "8f", 0.1156, 0.2946, 0.1012], ["C", "8f", 0.1372, 0.1055, 0.1865], ["C", "8f", 0.143, 0.0385, 0.1835], ["C", "8f", 0.1901, 0.1719, 0.8237], ["C", "8f", 0.1914, 0.1023, 0.8234], ["H", "4e", 0, 0.7427, 0.25], ["H", "8f", 0.1074, 0.4819, 0.1016], ["H", "8f", 0.1168, 0.2423, 0.1043], ["H", "8f", 0.2166, 0.3017, 0.5294], ["H", "8f", 0.2216, 0.4209, 0.526], ["H", "8f", 0.2483, 0.1332, 0.1346], ["H", "8f", 0.2576, 0.0139, 0.1297], ["N", "4e", 0, 0.1394, 0.25]], "relaxed_in": "r²SCAN+rVV10", "starting_structure": "a measured one from the Crystallography Open Database"}, "values": {"sites": {"C1": {"Vzz_1e21_V_per_m2": 3.39, "asymmetry": 0.26}, "C2": {"Vzz_1e21_V_per_m2": 2.78, "asymmetry": 0.23}, "C3": {"Vzz_1e21_V_per_m2": 1.86, "asymmetry": 0.65}, "C4": {"Vzz_1e21_V_per_m2": 2.95, "asymmetry": 0.22}, "C5": {"Vzz_1e21_V_per_m2": 3.0, "asymmetry": 0.21}, "C6": {"Vzz_1e21_V_per_m2": 2.55, "asymmetry": 0.38}, "C7": {"Vzz_1e21_V_per_m2": 2.98, "asymmetry": 0.33}, "C8": {"Vzz_1e21_V_per_m2": 3.12, "asymmetry": 0.51}, "C9": {"Vzz_1e21_V_per_m2": 2.84, "asymmetry": 0.13}, "C10": {"Vzz_1e21_V_per_m2": 2.81, "asymmetry": 0.23}, "C11": {"Vzz_1e21_V_per_m2": 2.64, "asymmetry": 0.1}, "H1": {"Vzz_1e21_V_per_m2": 2.85, "asymmetry": 0.08, "isotope": "2H", "quadrupole_coupling_size_MHz": 0.197, "highest_NQR_line_MHz": 0.152}, "H2": {"Vzz_1e21_V_per_m2": 2.88, "asymmetry": 0.07, "isotope": "2H", "quadrupole_coupling_size_MHz": 0.199, "highest_NQR_line_MHz": 0.153}, "H3": {"Vzz_1e21_V_per_m2": 2.87, "asymmetry": 0.08, "isotope": "2H", "quadrupole_coupling_size_MHz": 0.199, "highest_NQR_line_MHz": 0.153}, "H4": {"Vzz_1e21_V_per_m2": 2.87, "asymmetry": 0.06, "isotope": "2H", "quadrupole_coupling_size_MHz": 0.199, "highest_NQR_line_MHz": 0.152}, "H5": {"Vzz_1e21_V_per_m2": 2.88, "asymmetry": 0.07, "isotope": "2H", "quadrupole_coupling_size_MHz": 0.199, "highest_NQR_line_MHz": 0.152}, "H6": {"Vzz_1e21_V_per_m2": 2.76, "asymmetry": 0.07, "isotope": "2H", "quadrupole_coupling_size_MHz": 0.191, "highest_NQR_line_MHz": 0.146}, "H7": {"Vzz_1e21_V_per_m2": 2.9, "asymmetry": 0.05, "isotope": "2H", "quadrupole_coupling_size_MHz": 0.2, "highest_NQR_line_MHz": 0.153}, "N": {"Vzz_1e21_V_per_m2": -9.88, "asymmetry": 0.33, "Vzz_axis": "along b", "isotope": "14N", "quadrupole_coupling_size_MHz": 4.89, "highest_NQR_line_MHz": 4.07}}}, "ground_state": {"method": "r²SCAN+rVV10", "program": "dft", "energy_above_hull_meV_per_atom": 174, "magnetic_order": "none"}, "notes_on_the_results": {"notes": ["By Löwdin's projections, N's p orbital along the axis of Vzz holds 1.62 electrons, and the two across it 1.14 each on average. These counts move charge from anions to cations, so they compare only between sites with like neighbours, and to about 0.03 electron. In our tests such counts followed large changes of a gradient, but not always those of about 10%.", "The remaining notes are on the crystal's structure and ground state.", "Its volume ends 5% smaller than in the measured structure from which it began. The calculation leaves out thermal and zero-point expansion."]}, "run_times": {"this_property": ["r²SCAN+rVV10 single point with electric field gradients (66 atoms, 60 k-points): 26 s on 16 vCPUs (Intel Xeon).", "r²SCAN+rVV10 single point (66 atoms, 60 k-points): 28 s on 16 vCPUs (Intel Xeon).", "Together these used 14 vCPU-minutes."]}}